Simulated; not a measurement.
{"property": "adsorption energy", "adsorbate": "NH3", "adsorbate_name": "ammonia", "adsorbate_formula": "H3N", "surface": "bare WC(0001), ending in W", "series": ["Adsorption of the hydrides of C, N, O and F on bare WC(0001), ending in W, changing the element", "Adsorption of NHx on bare WC(0001), ending in W, changing the number of H", "Adsorption of NH3 on the bare close-packed faces of TiN, TaN and WC, changing the compound"], "definition": "The energy of the slab with one adsorbate, less those of the relaxed clean slab and the free adsorbate, so that a negative one means binding. It has no zero-point, thermal or spin–orbit term.", "method": "Plane-wave PAW DFT, with a dipole correction and Gaussian smearing of 0.2 eV, extrapolated to none. r²SCAN+rVV10 relaxed the slabs at a cutoff of 570 eV with a shifted 2×2 mesh, and their energies are single points with a Γ-centred 3×3 mesh. rev-vdW-DF2, vdW-DF2 and RPBE each relaxed the lowest structure and its references again, with no search of its own (so a looser form may be lower in it) and with the slab scaled to its own lattice, at 510 eV (570 for vdW-DF2). The free adsorbate is in a box, at Γ with 0.01 eV of smearing. The DFT code's cutoffs are the middle of a smooth edge, and its single points have its search for lower electronic states. The slab's runs have no spin.", "slab": "The slab was cut from the bulk crystal, with 7 atomic layers, and W outermost on both sides. The lowest 3 are held at the bulk's places. Its cell has 48 W and 36 C, and one adsorbate on one side, which is 1.14 per nm².", "search": "The learned potential PET-MAD with D3 and another learned potential proposed poses from 208 starts and 48 further moves. DFT took a few steps in 7 trials, and went on to relax 3. The search was for the whole molecule, and didn't look for its reactions, whose products may lie much lower. Starts were put in contact, so a barrier may lie between the gas and a structure here.", "known_errors": "Against 5 measured energies of small molecules on RuO₂, IrO₂ and TiN, r²SCAN+rVV10 failed our check. It missed them by 0.47 eV on average (41% of their mean), mostly binding too strongly. The other methods' errors in the energies were 31% in rev-vdW-DF2, 17% in vdW-DF2 and 36% in RPBE. Against the RPA on its own structures, on Cu, Ru, Mo and TiN, r²SCAN+rVV10 bound molecules more strongly by 0.42 eV on average (44%, in 38 cases), and atoms and radicals by 0.45 eV (12%, in 17). rev-vdW-DF2 did so by 21% and 13%. In 70 random cases, two searches that were at least as thorough as this one differed by over 0.05 eV in five (by up to 1.2 eV, or about 50%), and in a sixth only one of them found a minimum with the molecule whole. So a lower structure is missed in a few per cent or more. In 25 cases, 1.3 to 2 times the area moved the energy by 0.02 eV on average (1%), and 0.19 at most. On ten metallic faces two more held layers moved CO's and O's energies by 0.06 eV on average (2%), and by 0.13 at most.", "adsorption_energy_eV": {"r²SCAN+rVV10": -1.33, "rev-vdW-DF2": -1.25, "vdW-DF2": -0.98, "RPBE": -0.79}, "agreement": "The 4 functionals agree on the sign. They span 0.54 eV, or 41% of r²SCAN+rVV10's value.", "log10_of_the_desorption_rate_per_s": {"about": "Only an estimate, which takes the binding energy for the barrier. Its prefactor of 1e15 per second is assumed, and could be off by two or three powers of ten. Each 0.1 eV of error in the energy is about another, and r²SCAN+rVV10 mostly binds too strongly, so the true rate is probably higher, and may lie outside the range. A reaction may come first.", "150 °C": {"r²SCAN+rVV10": -1, "range_over_the_functionals": [-1, 6]}, "300 °C": {"r²SCAN+rVV10": 3, "range_over_the_functionals": [3, 8]}}, "in_r²SCAN+rVV10": {"geometry": {"about": "A bond here is a distance within 0.4 Å of the sum of two covalent radii, or 0.3 Å with H.", "binding": "Its N is bonded to 1 W of the surface.", "bonds_to_the_surface": {"adsorbate N (which had bonds to 3 H) to surface W (which had 3 C among its neighbours)": {"ang": [2.28], "bond_index_ICOBI": [0.41]}}, "height_of_its_lowest_N_over_the_outermost_W_ang": 2.35, "its_most_changed_bonds_free_and_adsorbed_ang": {"N–H": [[1.013, 1.016], [1.013, 1.016], [1.013, 1.016]]}, "angles_free_and_adsorbed_deg": {"at its bonded N": [[106.4, 106.5, 106.5], [108.2, 108.2, 108.3]]}, "largest_move_in_the_slab_but_for_H_ang": {"W": 0.08}, "shortest_distance_to_its_periodic_images_ang": 8.68}, "parts_of_the_energy_eV": {"straining_the_slab": 0.08, "straining_the_adsorbate": 0.01, "joining_the_two_in_those_shapes": -1.42}, "rVV10's_term_within_the_whole_eV": -0.18, "bader_charges_e": {"net_on_the_adsorbate's_atoms": 0.06, "at_its_closest_bonds_before_and_after": {"adsorbate N (which had bonds to 3 H)": [-1.05, -1.14], "surface W (which had 3 C among its neighbours)": [0.72, 0.96]}}, "dipole_of_the_free_adsorbate_debye": 1.5, "work_function_clean_and_covered_eV": [5.17, 4.18], "d_band_centre_of_the_clean_site_from_the_fermi_level_eV": {"W": 0.42}, "vibrations": {"about": "Harmonic and unscaled. The slab is fixed. Modes against the surface are rough, and those under 100 cm⁻¹ aren't listed.", "free_per_cm": [3594, 3594, 3467, 1668, 1667, 1039], "adsorbed_per_cm": [3534, 3532, 3405, 1626, 1625, 1207, 612, 606, 357, 142, 137, 137], "change_of_zero_point_energy_on_adsorption_eV": 0.12}, "other_relaxed_structures": [{"binding": "Its N is bonded to 1 W of the surface.", "closest_bonds": ["adsorbate N (which had bonds to 3 H) to surface W (which had 3 C among its neighbours), 2.29 Å"], "energy_from_the_same_zero_eV": -1.3}], "structure": {"about": "In Å, from the slab's nearest atom, with z along the outward normal.", "cell_ang": [[10.071, 0.0, 0.0], [-5.035, 8.721, 0.0], [0.0, 0.0, 25.0]], "adsorbate": ["N 0.00 0.00 2.28", "H 0.48 -0.82 2.64", "H 0.47 0.83 2.63", "H -0.95 0.00 2.64"], "nearest_atoms_of_the_slab": ["W 0.00 0.00 0.00", "W -0.01 2.92 -0.08", "W 2.53 1.45 -0.08", "W 2.53 -1.45 -0.08", "W -2.53 -1.47 -0.08", "W -2.53 1.47 -0.08", "W -0.01 -2.92 -0.08", "C -0.83 1.44 -1.42", "C 1.66 0.00 -1.42", "C -0.83 -1.44 -1.42"]}}, "as_the_other_functionals_relaxed_it": {"rev-vdW-DF2": {"lattice_longer_by_percent": 0.3, "bond_from_its_N_to_W_ang": 2.29}, "vdW-DF2": {"lattice_longer_by_percent": 2.4, "bond_from_its_N_to_W_ang": 2.37}, "RPBE": {"lattice_longer_by_percent": 0.9, "bond_from_its_N_to_W_ang": 2.33}}, "orbital_levels_from_the_vacuum_eV": {"about": "An empty level within 1.2 eV of the vacuum is left out.", "r²SCAN+rVV10": {"free_adsorbate": {"highest_filled": -6.49}}}, "runs_below": "They are those on the slab with its adsorbate, and any that ran out of memory. The references' had like inputs, and are left out with their warnings. The first steps were stopped after six on purpose, which the DFT code can call a failure.", "run_times": ["relaxations with a learned potential, and not DFT (88 atoms): 12 s on one shared H100.", "search for poses with the learned potential PET-MAD-S 1.6.0 and D3 (88 atoms): 502 s on 16 vCPUs (Intel Xeon).", "r²SCAN+rVV10 first steps from several poses in the DFT code, 2 runs (88 atoms): 266 to 317 s each on 8 vCPUs (AMD EPYC).", "r²SCAN+rVV10 relaxation, 2 runs (88 atoms): 61 to 148 s each on 8 vCPUs (AMD EPYC, Intel Xeon).", "r²SCAN+rVV10 forces at displaced structures, for vibrations, in the DFT code (88 atoms): 829 s on 8 vCPUs (AMD EPYC).", "r²SCAN+rVV10 single point, 3 runs (88 atoms): 199 to 378 s each on 8 vCPUs (AMD EPYC).", "rev-vdW-DF2 relaxation (88 atoms): 206 s on 8 vCPUs (AMD EPYC).", "rev-vdW-DF2 single point (88 atoms): 70 s on 8 vCPUs (AMD EPYC).", "vdW-DF2 relaxation (88 atoms): 55 s on 8 vCPUs (AMD EPYC).", "vdW-DF2 single point (88 atoms): 74 s on 8 vCPUs (AMD EPYC).", "RPBE relaxation (88 atoms): 118 s on 8 vCPUs (AMD EPYC).", "RPBE single point (88 atoms): 43 s on 8 vCPUs (AMD EPYC)."]}